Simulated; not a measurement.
{"formula": "PtAu8", "space_group": "I4/mmm", "property": "relaxed structure and formation energy", "method": {"name": "r²SCAN", "program": "dft", "known_error": "On alloys and other crystals with few anions or none in our tests, it missed measured formation enthalpies by 0.05 eV per atom and volumes by 1.5% on average. Its competing phases and elements may have used any of our builds. Put on one zero, their energies agreed within 0.13 meV per atom in nine of ten, but about one magnetic run in fifty ended in another state."}, "notes": ["A learned potential took the relaxation's first steps, and DFT finished it. No distortion of lower symmetry was looked for, except any that an order of spins or orbitals brings, so the crystal may be unstable against one.", "The values with spin–orbit coupling rest on a further run, with no atom moved. All the others leave it out.", "The hull is built from a list of measured and predicted phases of these elements, in the same method. Most of those were relaxed by a learned potential and then loosely by DFT, which in a few left the potential's cell as it was.", "In our tests the cohesive energies of 22 transition metals missed by 0.4 eV per atom on average, and a compound carries its elements' errors in proportion.", "The states at the Fermi level are averaged over about 0.1 eV.", "A label such as Au1 counts that element's sites, in the structure's order.", "The formation energy is relative to fcc Pt and fcc Au.", "Our list of phases has no other structure of this formula, so none was compared."], "structure": {"cell": {"a": 8.628, "c": 4.166}, "sites": [["Pt", "2a", 0, 0, 0], ["Au", "8h", 0.3348, 0.3348, 0], ["Au", "8i", 0.3319, 0, 0]], "relaxed_in": "r²SCAN", "before_relaxation": {"source": "a calculated one from the Alexandria database", "space_group": "I4/mmm", "cell": {"a": 8.77, "c": 4.156}, "sites": [["Pt", "2a", 0, 0, 0], ["Au", "8h", 0.335, 0.335, 0], ["Au", "8i", 0.3317, 0, 0]]}}, "values": {"formation_energy_eV_per_atom": 0.005, "energy_above_hull_meV_per_atom": 5, "cohesive_energy_eV_per_atom": 3.67, "band_gap_eV": 0.0, "states_at_fermi_level_per_eV_per_atom": 0.26, "unenhanced_sommerfeld_coefficient_mJ_per_K2_per_mol_of_atoms": 0.62, "density_g_per_cm3": 18.96, "volume_Å3_per_atom": 17.23, "magnetic_order": "none", "formation_energy_with_spin_orbit_eV_per_atom": 0.004, "band_gap_with_spin_orbit_eV": 0.0, "states_at_fermi_level_with_spin_orbit_per_eV_per_atom": 0.28, "dimensions_of_bonding": 3, "is_polar": false, "nearest_neighbours_Å": {"Au–Au": 2.85, "Pt–Au": 2.86}, "neighbours": {"Pt": "12 Au (4 at 2.86 and 8 at 2.90 Å) [cuboctahedron]", "Au1": "10 Au at 2.85 to 2.94 Å and 2 Pt at 2.90 Å [cuboctahedron]", "Au2": "1 Pt at 2.86 Å and 11 Au at 2.89 to 2.92 Å [cuboctahedron]"}, "lowest_mixture_of_other_formulas": [{"formula": "Au", "share_of_atoms": 0.889}, {"formula": "Pt", "share_of_atoms": 0.111}], "energy_above_that_mixture_meV_per_atom": 5}, "notes_on_the_results": {"notes": ["The relaxed crystal is itself among the listed phases, one from Alexandria.", "No lower state came from starting with parallel spins."]}, "run_times": {"relaxation_and_ground_state": ["The learned potential PET-MAD, first guess at the structure, which DFT may not use (9 atoms): 9 s on 4 vCPUs (Intel Xeon).", "r²SCAN single point, 5 runs (9 atoms): from 11 s (192 k-points, light settings) to 27 s (648 k-points) on 4 vCPUs (Intel Xeon), summing to 88 s.", "r²SCAN relaxation, 2 runs (9 atoms): 10 s (320 k-points, 7 steps) and 11 s (648 k-points, 5 steps) on 16 vCPUs (AMD EPYC).", "r²SCAN single point with band energies (9 atoms, 320 k-points, bands at 134 k-points): 9 s on 16 vCPUs (AMD EPYC).", "r²SCAN single point with density of states (9 atoms, 192 k-points, 1,536-point k-mesh for the density of states): 21 s on 4 vCPUs (AMD EPYC).", "r²SCAN+SOC single point with density of states (9 atoms, 192 k-points, 1,536-point k-mesh for the density of states): 28 s on 16 vCPUs (AMD EPYC).", "Together these used 23 vCPU-minutes."]}}